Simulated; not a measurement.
{"formula": "PtCu2Ga2", "space_group": "C2/m", "property": "optical response and colour of a metal", "method": {"name": "r²SCAN", "program": "dft", "known_error": "In our tests on 21 metals, its reflectance near 633 nm missed the measured one by 4 percentage points in the median, but by 19 to 28 in copper, TiN and AuAl₂, and in an earlier test by 38 in VN."}, "notes": ["The spectrum is that of independent particles, without local fields or spin–orbit coupling. The free electrons' damping isn't calculated, but taken as 0.1 eV. The transitions between bands are smeared by 0.1 eV, and their lifetimes, which would smooth peaks and dips, are left out.", "A reflectance is a flat surface's at normal incidence, and the colour is that of its mirror reflection in daylight. They and ε are means over polarisations. The film is free-standing and has that mean ε, and the sunlight is AM1.5G. The sphere is far smaller than the wavelength, and a value for a range is a mean over photon energy.", "r²SCAN puts the filled d bands of Cu too high, so any transitions from them begin too low, in a true metal by some tenths of an eV.", "The lowest plasmon is taken as the first energy at which ε₁ rises through zero with an ε₂ under 2, or under 5 if that zero is sharp. The strongest peak of energy loss can lie far higher. Over 8 eV ε₁ often grazes zero, so the plasmon can be many eV wide, and another zero could have counted. Its energy hasn't been tested against measurement."], "structure": {"cell": {"a": 8.192, "b": 3.591, "c": 6.21, "beta": 132.27}, "sites": [["Pt", "2a", 0, 0, 0], ["Cu", "4i", 0.1942, 0, 0.5889], ["Ga", "4i", 0.4124, 0, 0.2183]], "relaxed_in": "r²SCAN", "starting_structure": "a calculated one from the Alexandria database"}, "values": {"unscreened_plasma_energy_of_free_electrons_eV": 6.53, "least_unscreened_plasma_energy_over_polarisations_eV": 5.68, "polarisation_of_plasmon_and_onset": "in the direction in which the crystal conducts best", "lowest_plasmon_eV": 16.63, "interband_onset_eV": null, "reflectance_percent": {"450 nm": 58, "550 nm": 58, "633 nm": 62, "650 nm": 63}, "permittivity_at_633_nm": {"ε1": -7.7, "ε2": 17}, "interband_ε2": {"0.5 eV": 59, "0.75 eV": 37, "1 eV": 33, "1.25 eV": 28, "1.5 eV": 23, "2 eV": 16, "3 eV": 12, "5 eV": 9.7}, "plasmonic_quality_−ε1/ε2_at_633_nm": 0.44, "colour_CIELAB": {"L*": 81, "a*": 2, "b*": 1, "C*": 2}, "sunlight_absorbed_by_an_opaque_piece_percent": 33, "daylight_through_a_10_nm_film_percent": 25, "width_of_hyperbolic_range_eV": 0.0, "absorption_of_a_small_sphere_in_water_um2_per_um3": {"400 to 700 nm": 16, "700 to 1350 nm": 4.5}, "mean_interband_ε2_from_800_to_2500_nm": 34}, "ground_state": {"method": "r²SCAN", "program": "dft", "energy_above_hull_meV_per_atom": 71, "magnetic_order": "none"}, "notes_on_the_results": {"notes": ["The free electrons' plasma energy is 6.53 eV (7.6 at 14° from a, 6.1 along b and 5.7 at 56° from c). The plasmon is given for light polarised in the direction in which the crystal conducts best. With the transitions between bands, the lowest plasmon lies at 16.63 eV, where that polarisation's ε₁ rises through zero and ε₂, with the free electrons' part, is 0.92.", "Up to 8 eV, the mean ε₂ of the transitions between bands has a local peak of 64 at 0.4 eV. For light polarised in the direction in which the crystal conducts best, the ε₂ of the transitions between bands is already over 1 at 0.3 eV, the lowest energy that is looked at, so no onset is given. A clear window, in which it stays under 1 just above the plasmon, is looked for only where the plasmon lies under 5 eV.", "At 633 nm, by axis, ε is −16 + 16i at 13° from c, −8.0 + 17i along b and 1.1 + 19i at 55° from a. Depending on the polarisation, the reflectance runs from 52 to 73%, a contrast of 21 points.", "The absorption of a small sphere of it in water has no strong, clear peak between 0.5 and 5 eV, but rises to 50 μm² per μm³ by 5 eV. The sphere's plasmon needs ε₁ near −3.5 and a small ε₂.", "From 3.54 eV to 5.05 eV, ε₁ is negative for one polarisation and positive for another, and that is the widest of several such stretches. But to count as hyperbolic it has to be larger in size than ε₂ in both, and no such range is 0.05 eV wide. Within that stretch it comes nearest at 4.92 eV, where ε is −1.3 + 9.0i at 10° from a and 1.5 + 11i at 32° from c."]}, "run_times": {"this_property": ["r²SCAN single point with independent-particle optics (5 atoms, 864 k-points, 432-point k-mesh for the optics, 69 bands, k·p interpolation between the k-points): 77 s on 4 vCPUs (AMD EPYC)."]}}